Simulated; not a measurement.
{"formula": "YScMo2", "space_group": "P4mm", "property": "plasma frequency and Fermi velocity", "method": {"name": "r²SCAN", "program": "The DFT code and BoltzTraP2 26.3.1", "known_error": "In our tests on 28 metals, its plasma frequencies missed the measured ones by 13% in the median and were mostly too high, most of all in the magnets Fe and FeSn, at 1.7 and 2.6 times the measured."}, "notes": ["BoltzTraP2 interpolated the bands from 544 irreducible k-points. The sums over the Fermi surface are at 300 K, without spin–orbit coupling. The plasma frequency is Drude's, unscreened. All electrons are taken to have one mean free path λ, which isn't calculated. Correlations that make electrons heavier are left out."], "values": {"plasma_frequency_eV": 3.89, "rms_fermi_velocity_1e5_m_per_s": 3.71, "resistivity_times_mean_free_path_1e-16_ohm_m2": 12.8, "lowest_plasma_frequency_eV": 3.11, "highest_plasma_frequency_eV": 4.22, "resistivity_times_mean_free_path_along_best_axis_1e-16_ohm_m2": 11.2, "resistivity_times_mean_free_path_along_worst_axis_1e-16_ohm_m2": 17.8}, "structure": {"cell": {"a": 3.257, "c": 7.991}, "sites": [["Y", "1a", 0, 0, 0], ["Sc", "1b", 0.5, 0.5, 0.3581], ["Mo", "1a", 0, 0, 0.5769], ["Mo", "1b", 0.5, 0.5, 0.7449]], "relaxed_in": "r²SCAN", "starting_structure": "a calculated one from the Alexandria database"}, "ground_state": {"method": "r²SCAN", "program": "dft", "energy_above_hull_meV_per_atom": 113, "magnetic_order": "none"}, "notes_on_the_results": {"notes": ["The plasma frequency is 4.22 eV in the ab plane and 3.11 along c, with a root mean square of 3.89. On their own k-mesh, these sums have 0.89 states per eV and atom at the Fermi level.", "The resistivity times λ is 11.2 × 10⁻¹⁶ Ω m² in the ab plane and 17.8 along c, with a harmonic mean of 12.8."]}, "run_times": {"this_property": ["r²SCAN single point with band energies, 5 runs (4 atoms, 576 k-points): from 12 s (bands at 92 k-points) to 23 s (bands at 320 k-points) on 4 vCPUs (AMD EPYC), summing to 95 s.", "BoltzTraP2, band interpolation and Boltzmann transport, 3 runs (4 atoms, 4 bands): from 4 s (92 irreducible k-points) to 6 s (544 irreducible k-points) on 4 vCPUs (AMD EPYC), summing to 14 s.", "Together these used 7.3 vCPU-minutes."]}}